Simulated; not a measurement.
{"formula": "CuC10N4H4S4Cl2", "space_group": "P-1", "property": "band gap", "method": {"name": "HSE06, without phonons or spin–orbit coupling", "program": "dft", "known_error": "In our tests on 44 magnetic insulators of 3d metals, HSE06 missed the measured gap, mostly an edge of absorption, by 0.7 eV on average, and was usually too wide."}, "notes": ["Whether the gap is direct is judged in the zone of the magnetic cell, which is twice as large as the crystal's primitive cell and folds its bands.", "The remaining notes are on the crystal's structure and ground state.", "r²SCAN binds monovalent Cu in halides too weakly against divalent Cu and the metal, by 0.3 to 0.5 eV for each Cu atom in our tests against measurement. So it makes the real CuCl, CuBr and CuI unstable, and halides with less Cu too stable.", "r²SCAN+rVV10 can choose the wrong magnetic order, or give one to a crystal that really has none."], "values": {"band_gap_eV": 1.41, "gap_type": "indirect", "least_direct_gap_eV": 1.45, "sizes_of_the_largest_moments_within_atomic_spheres_μB": {"Cu": 0.69}}, "structure": {"cell": {"a": 3.807, "b": 7.917, "c": 11.31, "alpha": 99.29, "beta": 97.78, "gamma": 91.88}, "sites": [["Cu", "1a", 0, 0, 0], ["C", "2i", 0.0601, 0.6605, 0.8576], ["C", "2i", 0.0787, 0.5326, 0.7607], ["C", "2i", 0.1336, 0.1565, 0.2717], ["C", "2i", 0.134, 0.2943, 0.3696], ["C", "2i", 0.4076, 0.0471, 0.4629], ["N", "2i", 0.0192, 0.4448, 0.3539], ["N", "2i", 0.0389, 0.1811, 0.1582], ["H", "2i", 0.1278, 0.6405, 0.9499], ["H", "2i", 0.1708, 0.4082, 0.7751], ["S", "2i", 0.2534, 0.9613, 0.3112], ["S", "2i", 0.2956, 0.2557, 0.5138], ["Cl", "2i", 0.3448, 0.1716, 0.9205]], "relaxed_in": "r²SCAN+rVV10", "starting_structure": "a measured one from the Crystallography Open Database"}, "ground_state": {"method": "r²SCAN+rVV10", "program": "dft", "energy_above_hull_meV_per_atom": 293, "band_gap_eV": 0.29, "magnetic_order": "antiferromagnetic"}, "run_times": {"this_property": ["HSE06 single point with band energies, 2 runs (50 atoms, 12 k-points, spin-polarised): 55 s (bands at 6 k-points) and 82 s (bands at 7 k-points) on 32 vCPUs (AMD EPYC)."]}}